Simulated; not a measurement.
{"formula": "CsMg2Zn2P3", "space_group": "P-4m2", "property": "electric field gradients and quadrupole couplings", "method": {"name": "r²SCAN", "program": "dft", "known_error": "In our tests on 74 crystals, 83 quadrupole couplings of various elements lay typically 10% from the measured ones, and within 25% four times in five, though small ones can be far off."}, "notes": ["The gradients are for atoms at rest. Vzz is the tensor's principal value of largest size. A coupling is the size of eQVzz/h, for the isotope's tabulated quadrupole moment Q (Stone, IAEA, INDC(NDS)-0833, 2021). A site's number counts its element's sites in the structure's order.", "The remaining notes are on the crystal's structure and ground state.", "The gap in r²SCAN is typically 20 to 30% too narrow, by our tests."], "structure": {"cell": {"a": 4.195, "c": 10.509}, "sites": [["Cs", "1a", 0, 0, 0], ["Mg", "2g", 0, 0.5, 0.3537], ["Zn", "2g", 0, 0.5, 0.6595], ["P", "1d", 0, 0, 0.5], ["P", "2f", 0.5, 0.5, 0.2254]], "relaxed_in": "r²SCAN", "starting_structure": "a calculated one from the Open Quantum Materials Database"}, "values": {"sites": {"Cs": {"Vzz_1e21_V_per_m2": -3.54, "asymmetry": 0.0, "isotope": "133Cs", "quadrupole_coupling_size_MHz": 0.294, "highest_NQR_line_MHz": 0.063}, "Mg": {"Vzz_1e21_V_per_m2": -1.48, "asymmetry": 0.46, "isotope": "25Mg", "quadrupole_coupling_size_MHz": 7.11, "highest_NQR_line_MHz": 2.05}, "Zn": {"Vzz_1e21_V_per_m2": -7.8, "asymmetry": 0.25, "Vzz_axis": "at right angles to c", "isotope": "67Zn", "quadrupole_coupling_size_MHz": 23.0, "highest_NQR_line_MHz": 6.81}, "P1": {"Vzz_1e21_V_per_m2": 0.3, "asymmetry": 0.0}, "P2": {"Vzz_1e21_V_per_m2": 5.4, "asymmetry": 0.67}}}, "ground_state": {"method": "r²SCAN", "program": "dft", "energy_above_hull_meV_per_atom": 6, "magnetic_order": "none"}, "notes_on_the_results": {"notes": ["The remaining notes are on the crystal's structure and ground state.", "The crystal lies 6 meV per atom above another structure of this formula, one from OQMD in space group Pmmm."]}, "run_times": {"this_property": ["r²SCAN single point with electric field gradients (8 atoms, 196 k-points): 17 s on 4 vCPUs (Intel Xeon)."]}}